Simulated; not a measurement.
{"formula": "C7H8MnO7", "space_group": "P3_221", "property": "relaxed structure and formation energy", "method": {"name": "r²SCAN+rVV10", "program": "dft", "known_error": "On molecular and organic crystals with hydrogen in our tests, none with a Hubbard U, it put 14 formation energies 0.1 eV per atom below their measured enthalpies, and made volumes 5% too small, on average. Its competing phases and elements may have used any of our builds. Put on one zero, their energies agreed within 0.13 meV per atom in nine of ten, but about one magnetic run in fifty ended in another state."}, "notes": ["The hull is built from a list of measured and predicted phases of these elements, in the same method. Most of those were relaxed by a learned potential and then loosely by DFT, which in a few left the potential's cell as it was.", "In our tests the cohesive energies of 22 transition metals missed by 0.4 eV per atom on average, and a compound carries its elements' errors in proportion.", "The formation energy leaves out zero-point energy, which matters with so much hydrogen.", "An organic compound can lie far above the hull and still keep, since its bonds change only over high barriers.", "The groups are judged by their atoms' distances, and leave out bonds to metals.", "A label such as H1 counts that element's sites, in the structure's order.", "The formation energy is relative to antiferromagnetic δ-Mn (lower in r²SCAN+rVV10 than its usual form), H₂ molecules, graphite and O₂ molecules.", "Our list of phases has no other structure of this formula, so none was compared.", "Its gap is called direct or indirect in the zone of the magnetic cell, which is twice as large as the crystal's primitive cell and folds its bands.", "Without a U, the gap in r²SCAN+rVV10 of a compound with moments on an open d shell can be several times too narrow.", "r²SCAN+rVV10 can choose the wrong magnetic order, or give one to a crystal that really has none."], "structure": {"cell": {"a": 9.017, "c": 10.733}, "sites": [["Mn", "3a", 0.0305, 0, "2/3"], ["H", "6c", 0.0734, 0.4736, 0.6394], ["H", "6c", 0.128, 0.7492, 0.5506], ["H", "6c", 0.1835, 0.7967, 0.3609], ["H", "6c", 0.3024, 0.736, 0.4178], ["C", "3b", 0.2587, 0, "1/6"], ["C", "3b", 0.4221, 0, "1/6"], ["C", "3b", 0.7297, 0, "1/6"], ["C", "6c", 0.0411, 0.5185, 0.7233], ["C", "6c", 0.0448, 0.6741, 0.725], ["O", "3b", 0.8765, 0, "1/6"], ["O", "6c", 0.0551, 0.2196, 0.9295], ["O", "6c", 0.088, 0.7837, 0.6274], ["O", "6c", 0.1869, 0.7158, 0.421]], "relaxed_in": "r²SCAN+rVV10", "before_relaxation": {"source": "a measured one from the Crystallography Open Database", "space_group": "P3_221", "cell": {"a": 9.055, "c": 10.887}, "sites": [["Mn", "3a", 0.03, 0, "2/3"], ["H", "6c", 0.0743, 0.4855, 0.6562], ["H", "6c", 0.127, 0.753, 0.5697], ["H", "6c", 0.177, 0.782, 0.372], ["H", "6c", 0.2, 0.638, 0.379], ["C", "3b", 0.2598, 0, "1/6"], ["C", "3b", 0.4245, 0, "1/6"], ["C", "3b", 0.7307, 0, "1/6"], ["C", "6c", 0.0461, 0.5228, 0.7273], ["C", "6c", 0.0493, 0.6765, 0.7291], ["O", "3b", 0.8773, 0, "1/6"], ["O", "6c", 0.045, 0.2173, 0.9305], ["O", "6c", 0.0984, 0.7887, 0.6318], ["O", "6c", 0.1671, 0.699, 0.4193]]}}, "values": {"formation_energy_eV_per_atom": -0.781, "energy_above_hull_meV_per_atom": 163, "cohesive_energy_eV_per_atom": 4.96, "band_gap_eV": 2.36, "gap_is_direct": true, "least_direct_gap_eV": 2.36, "density_g_per_cm3": 1.71, "volume_Å3_per_atom": 10.95, "magnetic_order": "antiferromagnetic", "kind_of_order_is_decided_in_this_method": true, "net_moment_μB_per_formula_unit": 0.0, "covalent_groups_of_non_metals_per_formula_unit": {"C7H4O5": 1, "H2O": 2}, "dimensions_of_bonding": 3, "is_polar": false, "nearest_neighbours_Å": {"H–O": 0.96, "H–C": 1.09, "C–O": 1.27, "C–C": 1.39, "Mn–O": 2.05}, "neighbours": {"Mn": "6 O (2 at 2.05, 2 at 2.12 and 2 at 2.29 Å) [MnO₆ octahedron, uneven bonds, angles 74 to 99°]", "H1": "1 C at 1.09 Å", "H2": "1 O at 1.01 Å, facing 1 O at 1.57 Å (O–H···O 172°)", "H3": "1 O at 0.99 Å, facing 1 O at 1.78 Å (O–H···O 175°)", "H4": "1 O at 0.96 Å", "C1": "2 O at 1.27 Å (124° apart) and 1 C at 1.47 Å", "C2": "3 C (2 at 1.40 and 1 at 1.47 Å)", "C3 and C5": "1 O at 1.32 to 1.36 Å and 2 C at 1.39 to 1.40 Å", "C4": "1 H at 1.09 Å and 2 C at 1.39 and 1.40 Å (C–C–C 119°)", "O1": "1 C at 1.32 Å and 2 Mn at 2.05 Å", "O2": "1 C at 1.27 Å and 1 Mn at 2.12 Å (C–O–Mn 127°)", "O3": "1 H at 1.01 Å, 1 C at 1.36 Å and 1 Mn at 2.29 Å (C–O–Mn 112°)", "O4": "2 H at 0.96 and 0.99 Å (105° apart)"}, "shortest_distances_of_other_pairs_Å": {"Mn–Mn": 3.61}, "lowest_mixture_of_other_formulas": [{"formula": "H2O", "space_group": "R-3", "share_of_atoms": 0.522, "formation_energy_eV_per_atom": -1.067, "structure_is_from": "the Materials Project"}, {"formula": "C", "share_of_atoms": 0.261}, {"formula": "MnCO3", "space_group": "R-3c", "share_of_atoms": 0.217, "formation_energy_eV_per_atom": -1.782, "structure_is_from": "the Materials Project"}], "energy_above_that_mixture_meV_per_atom": 163}, "measured": ["The calculation began from the structure of COD 7015504 (Saines et al., Dalton transactions, 2011, doi:10.1039/c0dt01687j)."], "notes_on_the_results": {"notes": ["DFT reaches this structure both by itself and after a learned potential has taken the relaxation's first steps. No distortion of lower symmetry was looked for, except any that an order of spins or orbitals brings, so the crystal may be unstable against one.", "Through its 6 O, Mn shares corners with 2 Mn (Mn–O–Mn 123°). That count leaves out C."]}, "run_times": {"relaxation_and_ground_state": ["The learned potential PET-OMat, first guess at the structure, which DFT may not use (69 atoms): 33 s on 4 vCPUs (AMD EPYC).", "r²SCAN+rVV10 single point, 8 runs (spin-polarised): from 18 s (69 atoms, 36 k-points, light settings) to 43 s (138 atoms, 18 k-points, light settings) on 16 vCPUs (AMD EPYC), summing to 3.2 min.", "r²SCAN+rVV10 relaxation, 4 runs (spin-polarised): from 41 s (69 atoms, 4×4×4 k-mesh, 2 steps) to 1.7 min (138 atoms, 32 k-points, 5 steps) on 16 vCPUs (AMD EPYC), summing to 4.7 min.", "r²SCAN+rVV10 single point with band energies, 3 runs (138 atoms, 32 k-points, spin-polarised): from 2.0 min (bands at 15 k-points) to 5.0 min (bands at 56 k-points) on 16 vCPUs (AMD EPYC), summing to 9.1 min.", "Together these used 4.6 vCPU-hours."]}}